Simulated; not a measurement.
{"material": "amorphous Ti₀.₆Nb₀.₄O₂.₂ on GaN", "family": "amorphous insulators on GaN and silicon carbide", "design": {"channel": "GaN", "host": "Ti", "guest": "Nb", "share": 0.4, "nitrogen": 0}, "what": "one periodic stack of amorphous Ti₀.₆Nb₀.₄O₂.₂ and GaN(0001), with two interfaces", "formula": "Ga120Nb14Ti21H18N120O86", "method": "Quenched from the melt with the learned potential PET-MAD, and partly relaxed in r²SCAN with the channel's inner planes held. The barriers use this stack's line-up, HSE06 edges for the channel, and dielectric-dependent PBE0 edges for the vibrating glass. The channel is two mirrored halves, whose backs are capped with hydrogen and face each other across a gap.", "check_against_measurements": {"summary": "Barriers for holes were compared with 18 photoemission values from three groups, mostly of simple oxides on GaN. A change of insulator within one group's values was 0.63 eV off, against 1.03 eV for predicting no change, but among the metal oxides alone it was hardly better than predicting no change. Barriers for electrons failed the same check (1.6 eV off, no better than no change), and oxynitrides, the interface's own dipole and the other properties are unchecked.", "properties": {"barrier for holes": {"bar": "missed, with an error in a change of 0.63 eV, where 0.5 was allowed and predicting no change gives 1.03", "least_change_taken_as_resolved": "0.65 eV"}}, "failed": {"barrier for electrons": "an error in a change of 1.63 eV, against a bar of 0.50 and 1.60 for predicting no change"}}, "known_limit": "Against 12 measured cases on GaN and SiC, ten of this method's conduction edges were within about 0.8 eV, as often high as low. MgO's was about 3 eV too low, and that of an oxide of Al and Ti 1.5 eV too high. So a change in the barrier for electrons between insulators was no better than predicting none.", "caveats": ["By our own rule, a cell is partly crystallised if its cations' strongest Bragg peak is over half a perfect crystal's. Glassy ones have 0.15 to 0.4 of it, and some lie between.", "The hybrid's gaps of these glasses can miss those of real films by about 2 eV either way. Silica's is 9.9 eV against a measured 8.9 (Afanas'ev and Stesmans, 2000), and MgO's barriers on GaN are 2.3 eV for holes and 0.1 for electrons, against a measured 1.2 and 2.8 (Supardan and colleagues, 2019)."], "against_photoemission": "This very pair wasn't compared. In the check's TiO₂ on GaN, the insulator's conduction edge over the channel's valence edge is 0.53 eV above one group's measured value, and the barrier for holes is 0.34 eV above one group's measured value. This design may miss by another amount.", "quench_ps": 14.4, "partly_crystallised": false, "strongest_bragg_peak_of_the_cations": 0.243, "barriers_ev": {"electrons": 0.526, "holes": 1.323}, "r2scan_gap_at_one_k_point_ev": 2.203, "largest_force_left_ev_angstrom": 0.053, "structure_from_learned_potential": {"lattice_angstrom": [[9.567, 5.524, 0.0], [-9.567, 5.524, 0.0], [0.0, 0.0, 48.569]], "sites_fractional": [["Ga", 0.9967, 0.4949, 0.5747], ["Ga", 0.1622, 0.8283, 0.5763], ["Ga", 0.9954, 0.9956, 0.5765], ["Ga", 0.1645, 0.3287, 0.576], ["Ga", 0.3387, 0.6644, 0.5825], ["Ga", 0.3296, 0.1636, 0.5766], ["Ga", 0.4982, 0.4966, 0.5782], ["Ga", 0.6551, 0.8206, 0.5798], ["Ga", 0.4929, 0.0005, 0.5784], ["Ga", 0.6677, 0.331, 0.5781], ["Ga", 0.8257, 0.6573, 0.5783], ["Ga", 0.8297, 0.158, 0.5772], ["N", 0.1682, 0.662, 0.5651], ["N", 0.3273, 0.9971, 0.5639], ["N", 0.1636, 0.1624, 0.5634], ["N", 0.332, 0.4982, 0.5655], ["N", 0.4953, 0.8374, 0.565], ["N", 0.4994, 0.3293, 0.565], ["N", 0.6625, 0.6614, 0.5643], ["N", 0.8259, 0.9921, 0.5646], ["N", 0.6648, 0.1633, 0.5653], ["N", 0.83, 0.4954, 0.5629], ["N", 0.9926, 0.8267, 0.5652], ["N", 0.9965, 0.3248, 0.5639], ["Ga", 0.1685, 0.6662, 0.5247], ["Ga", 0.3332, 0.9997, 0.524], ["Ga", 0.1665, 0.1662, 0.5237], ["Ga", 0.334, 0.5014, 0.5249], ["Ga", 0.4992, 0.8338, 0.5251], ["Ga", 0.5004, 0.3334, 0.5246], ["Ga", 0.6663, 0.6665, 0.5246], ["Ga", 0.8315, 0.9984, 0.5245], ["Ga", 0.6662, 0.1661, 0.5246], ["Ga", 0.8323, 0.4996, 0.5236], ["Ga", 0.9985, 0.8319, 0.5245], ["Ga", 0.9994, 0.3316, 0.5237], ["N", 0.0, 0.5, 0.511], ["N", 0.1667, 0.8333, 0.511], ["N", 0.0, 0.0, 0.511], ["N", 0.1667, 0.3333, 0.511], ["N", 0.3333, 0.6667, 0.511], ["N", 0.3333, 0.1667, 0.511], ["N", 0.5, 0.5, 0.511], ["N", 0.6667, 0.8333, 0.511], ["N", 0.5, 0.0, 0.511], ["N", 0.6667, 0.3333, 0.511], ["N", 0.8333, 0.6667, 0.511], ["N", 0.8333, 0.1667, 0.511], ["Ga", 0.0, 0.5, 0.4707], ["Ga", 0.1667, 0.8333, 0.4707], ["Ga", 0.0, 0.0, 0.4707], ["Ga", 0.1667, 0.3333, 0.4707], ["Ga", 0.3333, 0.6667, 0.4707], ["Ga", 0.3333, 0.1667, 0.4707], ["Ga", 0.5, 0.5, 0.4707], ["Ga", 0.6667, 0.8333, 0.4707], ["Ga", 0.5, 0.0, 0.4707], ["Ga", 0.6667, 0.3333, 0.4707], ["Ga", 0.8333, 0.6667, 0.4707], ["Ga", 0.8333, 0.1667, 0.4707], ["N", 0.1667, 0.6667, 0.4576], ["N", 0.3333, 1.0, 0.4576], ["N", 0.1667, 0.1667, 0.4576], ["N", 0.3333, 0.5, 0.4576], ["N", 0.5, 0.8333, 0.4576], ["N", 0.5, 0.3333, 0.4576], ["N", 0.6667, 0.6667, 0.4576], ["N", 0.8333, 1.0, 0.4576], ["N", 0.6667, 0.1667, 0.4576], ["N", 0.8333, 0.5, 0.4576], ["N", 0.0, 0.8333, 0.4576], ["N", 1.0, 0.3333, 0.4576], ["Ga", 0.1667, 0.6667, 0.4173], ["Ga", 0.3333, 1.0, 0.4173], ["Ga", 0.1667, 0.1667, 0.4173], ["Ga", 0.3333, 0.5, 0.4173], ["Ga", 0.5, 0.8333, 0.4173], ["Ga", 0.5, 0.3333, 0.4173], ["Ga", 0.6667, 0.6667, 0.4173], ["Ga", 0.8333, 1.0, 0.4173], ["Ga", 0.6667, 0.1667, 0.4173], ["Ga", 0.8333, 0.5, 0.4173], ["Ga", 0.0, 0.8333, 0.4173], ["Ga", 1.0, 0.3333, 0.4173], ["N", 0.0, 0.5, 0.4041], ["N", 0.1667, 0.8333, 0.4041], ["N", 0.0, 0.0, 0.4041], ["N", 0.1667, 0.3333, 0.4041], ["N", 0.3333, 0.6667, 0.4041], ["N", 0.3333, 0.1667, 0.4041], ["N", 0.5, 0.5, 0.4041], ["N", 0.6667, 0.8333, 0.4041], ["N", 0.5, 0.0, 0.4041], ["N", 0.6667, 0.3333, 0.4041], ["N", 0.8333, 0.6667, 0.4041], ["N", 0.8333, 0.1667, 0.4041], ["Ga", 0.0, 0.5, 0.3638], ["Ga", 0.1667, 0.8333, 0.3638], ["Ga", 0.0, 0.0, 0.3638], ["Ga", 0.1667, 0.3333, 0.3638], ["Ga", 0.3333, 0.6667, 0.3638], ["Ga", 0.3333, 0.1667, 0.3638], ["Ga", 0.5, 0.5, 0.3638], ["Ga", 0.6667, 0.8333, 0.3638], ["Ga", 0.5, 0.0, 0.3638], ["Ga", 0.6667, 0.3333, 0.3638], ["Ga", 0.8333, 0.6667, 0.3638], ["Ga", 0.8333, 0.1667, 0.3638], ["N", 0.1667, 0.6667, 0.3506], ["N", 0.3333, 1.0, 0.3506], ["N", 0.1667, 0.1667, 0.3506], ["N", 0.3333, 0.5, 0.3506], ["N", 0.5, 0.8333, 0.3506], ["N", 0.5, 0.3333, 0.3506], ["N", 0.6667, 0.6667, 0.3506], ["N", 0.8333, 1.0, 0.3506], ["N", 0.6667, 0.1667, 0.3506], ["N", 0.8333, 0.5, 0.3506], ["N", 0.0, 0.8333, 0.3506], ["N", 1.0, 0.3333, 0.3506], ["H", 0.3333, 1.0, 0.3296], ["H", 0.1667, 0.1667, 0.3296], ["H", 0.3333, 0.5, 0.3296], ["H", 0.5, 0.8333, 0.3296], ["H", 0.6667, 0.6667, 0.3296], ["H", 0.6667, 0.1667, 0.3296], ["H", 0.8333, 0.5, 0.3296], ["H", 0.0, 0.8333, 0.3296], ["H", 1.0, 0.3333, 0.3296], ["Ga", 0.9969, 0.5027, 0.0009], ["Ga", 0.1606, 0.8354, 0.0003], ["Ga", 0.9959, 0.0035, 0.0005], ["Ga", 0.1663, 0.3406, 0.9989], ["Ga", 0.3324, 0.6722, 0.9995], ["Ga", 0.3333, 0.1685, 0.9993], ["Ga", 0.4998, 0.5028, 0.9995], ["Ga", 0.6645, 0.8365, 0.0003], ["Ga", 0.4992, 0.0019, 0.002], ["Ga", 0.6647, 0.3349, 0.0008], ["Ga", 0.8288, 0.6703, 0.9996], ["Ga", 0.8315, 0.1683, 0.0001], ["N", 0.1646, 0.6701, 0.0132], ["N", 0.3294, 0.0001, 0.0134], ["N", 0.1662, 0.1719, 0.0115], ["N", 0.334, 0.5052, 0.0126], ["N", 0.4976, 0.8345, 0.0137], ["N", 0.4976, 0.3361, 0.0134], ["N", 0.6643, 0.6695, 0.0135], ["N", 0.8304, 0.0015, 0.0139], ["N", 0.6667, 0.1689, 0.0141], ["N", 0.831, 0.5042, 0.0126], ["N", 0.9944, 0.836, 0.014], ["N", 0.9986, 0.3362, 0.0132], ["Ga", 0.1669, 0.6675, 0.0533], ["Ga", 0.3325, 0.9999, 0.0534], ["Ga", 0.1669, 0.1676, 0.0527], ["Ga", 0.3339, 0.5009, 0.0529], ["Ga", 0.4998, 0.833, 0.0536], ["Ga", 0.4996, 0.3339, 0.0533], ["Ga", 0.6665, 0.667, 0.0533], ["Ga", 0.8328, 0.9999, 0.0536], ["Ga", 0.6673, 0.167, 0.0538], ["Ga", 0.8331, 0.5009, 0.0533], ["Ga", 0.9989, 0.8334, 0.0535], ["Ga", 1.0, 0.3334, 0.0532], ["N", 0.0, 0.5, 0.0667], ["N", 0.1667, 0.8333, 0.0667], ["N", 0.0, 0.0, 0.0667], ["N", 0.1667, 0.3333, 0.0667], ["N", 0.3333, 0.6667, 0.0667], ["N", 0.3333, 0.1667, 0.0667], ["N", 0.5, 0.5, 0.0667], ["N", 0.6667, 0.8333, 0.0667], ["N", 0.5, 0.0, 0.0667], ["N", 0.6667, 0.3333, 0.0667], ["N", 0.8333, 0.6667, 0.0667], ["N", 0.8333, 0.1667, 0.0667], ["Ga", 0.0, 0.5, 0.1069], ["Ga", 0.1667, 0.8333, 0.1069], ["Ga", 0.0, 0.0, 0.1069], ["Ga", 0.1667, 0.3333, 0.1069], ["Ga", 0.3333, 0.6667, 0.1069], ["Ga", 0.3333, 0.1667, 0.1069], ["Ga", 0.5, 0.5, 0.1069], ["Ga", 0.6667, 0.8333, 0.1069], ["Ga", 0.5, 0.0, 0.1069], ["Ga", 0.6667, 0.3333, 0.1069], ["Ga", 0.8333, 0.6667, 0.1069], ["Ga", 0.8333, 0.1667, 0.1069], ["N", 0.1667, 0.6667, 0.1201], ["N", 0.3333, 1.0, 0.1201], ["N", 0.1667, 0.1667, 0.1201], ["N", 0.3333, 0.5, 0.1201], ["N", 0.5, 0.8333, 0.1201], ["N", 0.5, 0.3333, 0.1201], ["N", 0.6667, 0.6667, 0.1201], ["N", 0.8333, 1.0, 0.1201], ["N", 0.6667, 0.1667, 0.1201], ["N", 0.8333, 0.5, 0.1201], ["N", 0.0, 0.8333, 0.1201], ["N", 1.0, 0.3333, 0.1201], ["Ga", 0.1667, 0.6667, 0.1604], ["Ga", 0.3333, 1.0, 0.1604], ["Ga", 0.1667, 0.1667, 0.1604], ["Ga", 0.3333, 0.5, 0.1604], ["Ga", 0.5, 0.8333, 0.1604], ["Ga", 0.5, 0.3333, 0.1604], ["Ga", 0.6667, 0.6667, 0.1604], ["Ga", 0.8333, 1.0, 0.1604], ["Ga", 0.6667, 0.1667, 0.1604], ["Ga", 0.8333, 0.5, 0.1604], ["Ga", 0.0, 0.8333, 0.1604], ["Ga", 1.0, 0.3333, 0.1604], ["N", 0.0, 0.5, 0.1736], ["N", 0.1667, 0.8333, 0.1736], ["N", 0.0, 0.0, 0.1736], ["N", 0.1667, 0.3333, 0.1736], ["N", 0.3333, 0.6667, 0.1736], ["N", 0.3333, 0.1667, 0.1736], ["N", 0.5, 0.5, 0.1736], ["N", 0.6667, 0.8333, 0.1736], ["N", 0.5, 0.0, 0.1736], ["N", 0.6667, 0.3333, 0.1736], ["N", 0.8333, 0.6667, 0.1736], ["N", 0.8333, 0.1667, 0.1736], ["Ga", 0.0, 0.5, 0.2139], ["Ga", 0.1667, 0.8333, 0.2139], ["Ga", 0.0, 0.0, 0.2139], ["Ga", 0.1667, 0.3333, 0.2139], ["Ga", 0.3333, 0.6667, 0.2139], ["Ga", 0.3333, 0.1667, 0.2139], ["Ga", 0.5, 0.5, 0.2139], ["Ga", 0.6667, 0.8333, 0.2139], ["Ga", 0.5, 0.0, 0.2139], ["Ga", 0.6667, 0.3333, 0.2139], ["Ga", 0.8333, 0.6667, 0.2139], ["Ga", 0.8333, 0.1667, 0.2139], ["N", 0.1667, 0.6667, 0.2271], ["N", 0.3333, 1.0, 0.2271], ["N", 0.1667, 0.1667, 0.2271], ["N", 0.3333, 0.5, 0.2271], ["N", 0.5, 0.8333, 0.2271], ["N", 0.5, 0.3333, 0.2271], ["N", 0.6667, 0.6667, 0.2271], ["N", 0.8333, 1.0, 0.2271], ["N", 0.6667, 0.1667, 0.2271], ["N", 0.8333, 0.5, 0.2271], ["N", 0.0, 0.8333, 0.2271], ["N", 1.0, 0.3333, 0.2271], ["H", 0.3333, 1.0, 0.2481], ["H", 0.1667, 0.1667, 0.2481], ["H", 0.3333, 0.5, 0.2481], ["H", 0.5, 0.8333, 0.2481], ["H", 0.6667, 0.6667, 0.2481], ["H", 0.6667, 0.1667, 0.2481], ["H", 0.8333, 0.5, 0.2481], ["H", 0.0, 0.8333, 0.2481], ["H", 1.0, 0.3333, 0.2481], ["O", 0.301, 0.0423, 0.8753], ["O", 0.1424, 0.2998, 0.7517], ["Ti", 0.9676, 0.1168, 0.8734], ["O", 0.6583, 0.6021, 0.66], ["O", 0.0092, 0.3567, 0.6534], ["O", 0.7978, 0.3824, 0.6655], ["Ti", 0.6205, 0.4432, 0.7467], ["O", 0.5733, 0.0866, 0.8651], ["O", 0.7755, 0.658, 0.8529], ["O", 0.8051, 0.4572, 0.8161], ["Ti", 0.9201, 0.7272, 0.7209], ["O", 0.0148, 0.0386, 0.6142], ["O", 0.5744, 0.3451, 0.8563], ["O", 0.3612, 0.1626, 0.9622], ["Ti", 0.9711, 0.2321, 0.7365], ["Ti", 0.6402, 0.98, 0.8488], ["Nb", 0.2743, 0.2814, 0.7733], ["Nb", 0.5829, 0.7029, 0.6427], ["O", 0.1824, 0.3962, 0.9622], ["O", 0.4654, 0.7882, 0.702], ["O", 0.8144, 0.1338, 0.6185], ["O", 0.5276, 0.5256, 0.9619], ["O", 0.5402, 0.3407, 0.7159], ["O", 0.0685, 0.8686, 0.911], ["O", 0.0745, 0.8985, 0.731], ["O", 0.916, 0.8191, 0.6908], ["Nb", 0.9703, 0.4775, 0.6846], ["O", 0.9496, 0.0681, 0.7203], ["Ti", 0.844, 0.0361, 0.9378], ["O", 0.3141, 0.1604, 0.615], ["O", 0.0136, 0.5186, 0.7696], ["O", 0.312, 0.8696, 0.6626], ["O", 0.5298, 0.226, 0.9109], ["O", 0.9757, 0.9928, 0.9618], ["Ti", 0.8279, 0.308, 0.6326], ["O", 0.174, 0.3237, 0.6145], ["O", 0.8117, 0.8474, 0.9201], ["O", 0.9593, 0.5899, 0.7121], ["O", 0.2281, 0.6014, 0.62], ["O", 0.6444, 0.8299, 0.8658], ["O", 0.2476, 0.3123, 0.662], ["Ti", 0.3992, 0.317, 0.6927], ["O", 0.8161, 0.11, 0.8586], ["Ti", 0.2331, 0.6324, 0.7706], ["Nb", 0.41, 0.0902, 0.6459], ["Nb", 0.5034, 0.8681, 0.935], ["O", 0.2241, 0.5184, 0.7972], ["O", 0.2395, 0.1028, 0.7681], ["O", 0.1743, 0.6772, 0.9126], ["O", 0.683, 0.8853, 0.6586], ["Ti", 0.4284, 0.9255, 0.6933], ["O", 0.2399, 0.1645, 0.7071], ["O", 0.5063, 0.0051, 0.9637], ["O", 0.7598, 0.8362, 0.6146], ["Ti", 0.511, 0.1716, 0.9468], ["O", 0.3894, 0.9189, 0.9143], ["O", 0.8504, 0.2213, 0.7622], ["O", 0.0228, 0.6304, 0.6579], ["Nb", 0.0835, 0.5506, 0.8806], ["O", 0.6547, 0.3092, 0.9637], ["O", 0.4279, 0.7595, 0.7758], ["O", 0.1066, 0.2557, 0.8545], ["O", 0.2531, 0.5834, 0.7356], ["Ti", 0.8417, 0.9928, 0.6366], ["O", 0.7855, 0.5856, 0.6136], ["Nb", 0.0539, 0.0145, 0.6995], ["Ti", 0.4887, 0.176, 0.8759], ["O", 0.0885, 0.429, 0.9083], ["O", 0.0117, 0.5139, 0.9625], ["O", 0.9611, 0.1359, 0.9111], ["O", 0.4027, 0.5989, 0.6582], ["O", 0.661, 0.3046, 0.6175], ["O", 0.9596, 0.3269, 0.8133], ["O", 0.8881, 0.474, 0.8744], ["Ti", 0.646, 0.4669, 0.6348], ["O", 0.5006, 0.7138, 0.6079], ["O", 0.4361, 0.0344, 0.7775], ["O", 0.431, 0.8732, 0.832], ["O", 0.6514, 0.8393, 0.9621], ["O", 0.3983, 0.4716, 0.7054], ["O", 0.1854, 0.5533, 0.6801], ["Ti", 0.1324, 0.3789, 0.8256], ["O", 0.9366, 0.4343, 0.61], ["O", 0.2003, 0.7895, 0.7712], ["O", 0.2299, 0.2902, 0.8085], ["O", 0.5339, 0.0874, 0.6736], ["Nb", 0.2155, 0.8684, 0.8938], ["O", 0.8169, 0.6917, 0.9609], ["Ti", 0.7664, 0.7838, 0.8797], ["O", 0.8495, 0.155, 0.9632], ["Nb", 0.1577, 0.5269, 0.943], ["O", 0.4812, 0.2871, 0.6596], ["O", 0.9271, 0.9343, 0.8689], ["O", 0.3225, 0.6919, 0.9609], ["Nb", 0.8667, 0.3756, 0.7848], ["O", 0.3499, 0.9577, 0.7223], ["Nb", 0.2052, 0.4447, 0.6456], ["Ti", 0.1687, 0.1491, 0.6371], ["O", 0.6686, 0.998, 0.9203], ["O", 0.1525, 0.8171, 0.6139], ["O", 0.5121, 0.4829, 0.6163], ["Nb", 0.638, 0.6657, 0.9368], ["O", 0.4638, 0.4118, 0.7666], ["O", 0.1728, 0.5195, 0.8525], ["O", 0.2199, 0.0443, 0.6597], ["O", 0.9915, 0.0632, 0.6639], ["Nb", 0.7573, 0.4854, 0.8506], ["Ti", 0.3406, 0.6001, 0.7037], ["Ti", 0.9798, 0.8443, 0.945], ["O", 0.9652, 0.339, 0.7096], ["Nb", 0.4886, 0.9184, 0.797], ["O", 0.7535, 0.6265, 0.739], ["Ti", 0.2737, 0.9577, 0.7561], ["Ti", 0.1804, 0.7246, 0.6398], ["O", 0.4623, 0.0219, 0.616], ["O", 0.1111, 0.8341, 0.9641], ["O", 0.6728, 0.0051, 0.81], ["O", 0.4968, 0.7046, 0.921], ["O", 0.7075, 0.369, 0.7652], ["O", 0.1361, 0.7403, 0.8656], ["O", 0.6652, 0.6034, 0.9038]]}, "structure_after_r2scan": {"lattice_angstrom": [[9.567, 5.524, 0.0], [-9.567, 5.524, 0.0], [0.0, 0.0, 48.569]], "sites_fractional": [["Ga", 0.0008, 0.4977, 0.5747], ["Ga", 0.1666, 0.8307, 0.5762], ["Ga", 0.9999, 0.9984, 0.5761], ["Ga", 0.1687, 0.3316, 0.5763], ["Ga", 0.3448, 0.6672, 0.5823], ["Ga", 0.3334, 0.1657, 0.5767], ["Ga", 0.5037, 0.4994, 0.5781], ["Ga", 0.6608, 0.8232, 0.5798], ["Ga", 0.4968, 0.0024, 0.5781], ["Ga", 0.6719, 0.3327, 0.5781], ["Ga", 0.8312, 0.6606, 0.5782], ["Ga", 0.8334, 0.1602, 0.5773], ["N", 0.172, 0.6645, 0.5651], ["N", 0.3313, 0.9997, 0.5638], ["N", 0.1683, 0.1659, 0.5634], ["N", 0.3367, 0.5005, 0.5656], ["N", 0.4991, 0.8392, 0.5649], ["N", 0.5034, 0.3313, 0.5651], ["N", 0.6676, 0.6639, 0.5642], ["N", 0.8298, 0.9946, 0.5646], ["N", 0.6686, 0.165, 0.5652], ["N", 0.8336, 0.4971, 0.563], ["N", 0.9975, 0.8294, 0.5651], ["N", 0.0001, 0.3271, 0.5641], ["Ga", 0.1688, 0.6667, 0.5247], ["Ga", 0.3336, 0.0002, 0.5239], ["Ga", 0.1672, 0.1668, 0.5237], ["Ga", 0.3345, 0.5016, 0.5249], ["Ga", 0.4995, 0.834, 0.525], ["Ga", 0.5009, 0.3336, 0.5246], ["Ga", 0.667, 0.6668, 0.5245], ["Ga", 0.8318, 0.9987, 0.5244], ["Ga", 0.6666, 0.1663, 0.5246], ["Ga", 0.8326, 0.4997, 0.5237], ["Ga", 0.999, 0.8321, 0.5244], ["Ga", 0.9998, 0.3319, 0.5239], ["N", 0.0, 0.5, 0.511], ["N", 0.1667, 0.8333, 0.511], ["N", 0.0, 0.0, 0.511], ["N", 0.1667, 0.3333, 0.511], ["N", 0.3333, 0.6667, 0.511], ["N", 0.3333, 0.1667, 0.511], ["N", 0.5, 0.5, 0.511], ["N", 0.6667, 0.8333, 0.511], ["N", 0.5, 0.0, 0.511], ["N", 0.6667, 0.3333, 0.511], ["N", 0.8333, 0.6667, 0.511], ["N", 0.8333, 0.1667, 0.511], ["Ga", 0.0, 0.5, 0.4707], ["Ga", 0.1667, 0.8333, 0.4707], ["Ga", 0.0, 0.0, 0.4707], ["Ga", 0.1667, 0.3333, 0.4707], ["Ga", 0.3333, 0.6667, 0.4707], ["Ga", 0.3333, 0.1667, 0.4707], ["Ga", 0.5, 0.5, 0.4707], ["Ga", 0.6667, 0.8333, 0.4707], ["Ga", 0.5, 0.0, 0.4707], ["Ga", 0.6667, 0.3333, 0.4707], ["Ga", 0.8333, 0.6667, 0.4707], ["Ga", 0.8333, 0.1667, 0.4707], ["N", 0.1667, 0.6667, 0.4576], ["N", 0.3333, 1.0, 0.4576], ["N", 0.1667, 0.1667, 0.4576], ["N", 0.3333, 0.5, 0.4576], ["N", 0.5, 0.8333, 0.4576], ["N", 0.5, 0.3333, 0.4576], ["N", 0.6667, 0.6667, 0.4576], ["N", 0.8333, 1.0, 0.4576], ["N", 0.6667, 0.1667, 0.4576], ["N", 0.8333, 0.5, 0.4576], ["N", 0.0, 0.8333, 0.4576], ["N", 1.0, 0.3333, 0.4576], ["Ga", 0.1667, 0.6667, 0.4173], ["Ga", 0.3333, 1.0, 0.4173], ["Ga", 0.1667, 0.1667, 0.4173], ["Ga", 0.3333, 0.5, 0.4173], ["Ga", 0.5, 0.8333, 0.4173], ["Ga", 0.5, 0.3333, 0.4173], ["Ga", 0.6667, 0.6667, 0.4173], ["Ga", 0.8333, 1.0, 0.4173], ["Ga", 0.6667, 0.1667, 0.4173], ["Ga", 0.8333, 0.5, 0.4173], ["Ga", 0.0, 0.8333, 0.4173], ["Ga", 1.0, 0.3333, 0.4173], ["N", 0.0, 0.5, 0.4041], ["N", 0.1667, 0.8333, 0.4041], ["N", 0.0, 0.0, 0.4041], ["N", 0.1667, 0.3333, 0.4041], ["N", 0.3333, 0.6667, 0.4041], ["N", 0.3333, 0.1667, 0.4041], ["N", 0.5, 0.5, 0.4041], ["N", 0.6667, 0.8333, 0.4041], ["N", 0.5, 0.0, 0.4041], ["N", 0.6667, 0.3333, 0.4041], ["N", 0.8333, 0.6667, 0.4041], ["N", 0.8333, 0.1667, 0.4041], ["Ga", 0.0, 0.5, 0.3638], ["Ga", 0.1667, 0.8333, 0.3638], ["Ga", 0.0, 0.0, 0.3638], ["Ga", 0.1667, 0.3333, 0.3638], ["Ga", 0.3333, 0.6667, 0.3638], ["Ga", 0.3333, 0.1667, 0.3638], ["Ga", 0.5, 0.5, 0.3638], ["Ga", 0.6667, 0.8333, 0.3638], ["Ga", 0.5, 0.0, 0.3638], ["Ga", 0.6667, 0.3333, 0.3638], ["Ga", 0.8333, 0.6667, 0.3638], ["Ga", 0.8333, 0.1667, 0.3638], ["N", 0.1667, 0.6667, 0.3506], ["N", 0.3333, 1.0, 0.3506], ["N", 0.1667, 0.1667, 0.3506], ["N", 0.3333, 0.5, 0.3506], ["N", 0.5, 0.8333, 0.3506], ["N", 0.5, 0.3333, 0.3506], ["N", 0.6667, 0.6667, 0.3506], ["N", 0.8333, 1.0, 0.3506], ["N", 0.6667, 0.1667, 0.3506], ["N", 0.8333, 0.5, 0.3506], ["N", 0.0, 0.8333, 0.3506], ["N", 1.0, 0.3333, 0.3506], ["H", 0.3333, 1.0, 0.3296], ["H", 0.1667, 0.1667, 0.3296], ["H", 0.3333, 0.5, 0.3296], ["H", 0.5, 0.8333, 0.3296], ["H", 0.6667, 0.6667, 0.3296], ["H", 0.6667, 0.1667, 0.3296], ["H", 0.8333, 0.5, 0.3296], ["H", 0.0, 0.8333, 0.3296], ["H", 1.0, 0.3333, 0.3296], ["Ga", 0.9996, 0.5016, 0.0004], ["Ga", 0.1629, 0.8346, 0.0005], ["Ga", 0.9976, 0.002, 0.0003], ["Ga", 0.1686, 0.3394, 0.9994], ["Ga", 0.3342, 0.6711, 0.9998], ["Ga", 0.3354, 0.1676, 0.9992], ["Ga", 0.5016, 0.502, 0.9999], ["Ga", 0.6667, 0.8354, 0.0004], ["Ga", 0.501, 0.0011, 0.0019], ["Ga", 0.666, 0.3335, 0.0006], ["Ga", 0.8309, 0.6694, 0.9999], ["Ga", 0.8337, 0.167, 0.9997], ["N", 0.1664, 0.669, 0.0131], ["N", 0.3318, 0.9995, 0.0133], ["N", 0.1679, 0.1702, 0.0115], ["N", 0.3361, 0.5047, 0.0129], ["N", 0.4998, 0.834, 0.0136], ["N", 0.4995, 0.3351, 0.0133], ["N", 0.6664, 0.669, 0.0136], ["N", 0.8325, 0.0006, 0.0138], ["N", 0.6689, 0.168, 0.0139], ["N", 0.8333, 0.503, 0.0123], ["N", 0.9965, 0.8352, 0.0139], ["N", 0.0002, 0.3352, 0.013], ["Ga", 0.167, 0.6672, 0.0533], ["Ga", 0.3328, 0.9999, 0.0534], ["Ga", 0.167, 0.1673, 0.0527], ["Ga", 0.3341, 0.5009, 0.0531], ["Ga", 0.5, 0.833, 0.0536], ["Ga", 0.4998, 0.3336, 0.0533], ["Ga", 0.6668, 0.6671, 0.0534], ["Ga", 0.8331, 1.0, 0.0535], ["Ga", 0.6676, 0.1669, 0.0536], ["Ga", 0.8334, 0.5007, 0.0531], ["Ga", 0.9992, 0.8335, 0.0536], ["Ga", 1.0, 0.3333, 0.0532], ["N", 0.0, 0.5, 0.0667], ["N", 0.1667, 0.8333, 0.0667], ["N", 0.0, 0.0, 0.0667], ["N", 0.1667, 0.3333, 0.0667], ["N", 0.3333, 0.6667, 0.0667], ["N", 0.3333, 0.1667, 0.0667], ["N", 0.5, 0.5, 0.0667], ["N", 0.6667, 0.8333, 0.0667], ["N", 0.5, 0.0, 0.0667], ["N", 0.6667, 0.3333, 0.0667], ["N", 0.8333, 0.6667, 0.0667], ["N", 0.8333, 0.1667, 0.0667], ["Ga", 0.0, 0.5, 0.1069], ["Ga", 0.1667, 0.8333, 0.1069], ["Ga", 0.0, 0.0, 0.1069], ["Ga", 0.1667, 0.3333, 0.1069], ["Ga", 0.3333, 0.6667, 0.1069], ["Ga", 0.3333, 0.1667, 0.1069], ["Ga", 0.5, 0.5, 0.1069], ["Ga", 0.6667, 0.8333, 0.1069], ["Ga", 0.5, 0.0, 0.1069], ["Ga", 0.6667, 0.3333, 0.1069], ["Ga", 0.8333, 0.6667, 0.1069], ["Ga", 0.8333, 0.1667, 0.1069], ["N", 0.1667, 0.6667, 0.1201], ["N", 0.3333, 1.0, 0.1201], ["N", 0.1667, 0.1667, 0.1201], ["N", 0.3333, 0.5, 0.1201], ["N", 0.5, 0.8333, 0.1201], ["N", 0.5, 0.3333, 0.1201], ["N", 0.6667, 0.6667, 0.1201], ["N", 0.8333, 1.0, 0.1201], ["N", 0.6667, 0.1667, 0.1201], ["N", 0.8333, 0.5, 0.1201], ["N", 0.0, 0.8333, 0.1201], ["N", 1.0, 0.3333, 0.1201], ["Ga", 0.1667, 0.6667, 0.1604], ["Ga", 0.3333, 1.0, 0.1604], ["Ga", 0.1667, 0.1667, 0.1604], ["Ga", 0.3333, 0.5, 0.1604], ["Ga", 0.5, 0.8333, 0.1604], ["Ga", 0.5, 0.3333, 0.1604], ["Ga", 0.6667, 0.6667, 0.1604], ["Ga", 0.8333, 1.0, 0.1604], ["Ga", 0.6667, 0.1667, 0.1604], ["Ga", 0.8333, 0.5, 0.1604], ["Ga", 0.0, 0.8333, 0.1604], ["Ga", 1.0, 0.3333, 0.1604], ["N", 0.0, 0.5, 0.1736], ["N", 0.1667, 0.8333, 0.1736], ["N", 0.0, 0.0, 0.1736], ["N", 0.1667, 0.3333, 0.1736], ["N", 0.3333, 0.6667, 0.1736], ["N", 0.3333, 0.1667, 0.1736], ["N", 0.5, 0.5, 0.1736], ["N", 0.6667, 0.8333, 0.1736], ["N", 0.5, 0.0, 0.1736], ["N", 0.6667, 0.3333, 0.1736], ["N", 0.8333, 0.6667, 0.1736], ["N", 0.8333, 0.1667, 0.1736], ["Ga", 0.0, 0.5, 0.2139], ["Ga", 0.1667, 0.8333, 0.2139], ["Ga", 0.0, 0.0, 0.2139], ["Ga", 0.1667, 0.3333, 0.2139], ["Ga", 0.3333, 0.6667, 0.2139], ["Ga", 0.3333, 0.1667, 0.2139], ["Ga", 0.5, 0.5, 0.2139], ["Ga", 0.6667, 0.8333, 0.2139], ["Ga", 0.5, 0.0, 0.2139], ["Ga", 0.6667, 0.3333, 0.2139], ["Ga", 0.8333, 0.6667, 0.2139], ["Ga", 0.8333, 0.1667, 0.2139], ["N", 0.1667, 0.6667, 0.2271], ["N", 0.3333, 1.0, 0.2271], ["N", 0.1667, 0.1667, 0.2271], ["N", 0.3333, 0.5, 0.2271], ["N", 0.5, 0.8333, 0.2271], ["N", 0.5, 0.3333, 0.2271], ["N", 0.6667, 0.6667, 0.2271], ["N", 0.8333, 1.0, 0.2271], ["N", 0.6667, 0.1667, 0.2271], ["N", 0.8333, 0.5, 0.2271], ["N", 0.0, 0.8333, 0.2271], ["N", 1.0, 0.3333, 0.2271], ["H", 0.3333, 1.0, 0.2481], ["H", 0.1667, 0.1667, 0.2481], ["H", 0.3333, 0.5, 0.2481], ["H", 0.5, 0.8333, 0.2481], ["H", 0.6667, 0.6667, 0.2481], ["H", 0.6667, 0.1667, 0.2481], ["H", 0.8333, 0.5, 0.2481], ["H", 0.0, 0.8333, 0.2481], ["H", 1.0, 0.3333, 0.2481], ["O", 0.3068, 0.0282, 0.8749], ["O", 0.1747, 0.2999, 0.7519], ["Ti", 0.9764, 0.1065, 0.8734], ["O", 0.6724, 0.6082, 0.6601], ["O", 0.0275, 0.3679, 0.6536], ["O", 0.8178, 0.3931, 0.666], ["Ti", 0.6502, 0.4596, 0.7445], ["O", 0.5768, 0.0598, 0.8677], ["O", 0.7892, 0.6412, 0.855], ["O", 0.8278, 0.4549, 0.8151], ["Ti", 0.9321, 0.7397, 0.7158], ["O", 0.0255, 0.0456, 0.6133], ["O", 0.5929, 0.3243, 0.855], ["O", 0.3621, 0.1579, 0.9621], ["Ti", 0.0049, 0.2439, 0.7358], ["Ti", 0.6527, 0.9633, 0.8499], ["Nb", 0.3096, 0.2873, 0.7735], ["Nb", 0.6027, 0.7125, 0.642], ["O", 0.1888, 0.3916, 0.9626], ["O", 0.4894, 0.8016, 0.7004], ["O", 0.8275, 0.1431, 0.6182], ["O", 0.5302, 0.5223, 0.9623], ["O", 0.5651, 0.3471, 0.7152], ["O", 0.0661, 0.8489, 0.9103], ["O", 0.0795, 0.908, 0.7279], ["O", 0.9443, 0.835, 0.6851], ["Nb", 0.992, 0.4873, 0.6848], ["O", 0.9764, 0.0856, 0.7173], ["Ti", 0.8474, 0.0301, 0.9376], ["O", 0.3235, 0.1646, 0.6152], ["O", 0.0597, 0.5415, 0.7711], ["O", 0.3252, 0.884, 0.6632], ["O", 0.5334, 0.2156, 0.9105], ["O", 0.9781, 0.9867, 0.9617], ["Ti", 0.8451, 0.3193, 0.6328], ["O", 0.1862, 0.3306, 0.6147], ["O", 0.8165, 0.8416, 0.92], ["O", 0.9815, 0.6055, 0.7112], ["O", 0.2439, 0.6128, 0.6196], ["O", 0.6514, 0.8121, 0.8668], ["O", 0.2654, 0.3244, 0.6619], ["Ti", 0.4242, 0.3286, 0.6924], ["O", 0.8257, 0.1037, 0.8597], ["Ti", 0.2789, 0.6386, 0.7718], ["Nb", 0.4188, 0.0952, 0.6455], ["Nb", 0.5071, 0.8629, 0.9352], ["O", 0.2604, 0.5148, 0.7966], ["O", 0.2928, 0.1127, 0.7688], ["O", 0.1838, 0.667, 0.9118], ["O", 0.6998, 0.8929, 0.6583], ["Ti", 0.4509, 0.9382, 0.6925], ["O", 0.2679, 0.18, 0.7075], ["O", 0.5097, 0.0023, 0.9636], ["O", 0.7734, 0.8409, 0.6145], ["Ti", 0.5124, 0.1672, 0.9469], ["O", 0.3908, 0.9097, 0.9146], ["O", 0.8861, 0.2369, 0.7618], ["O", 0.047, 0.6401, 0.6579], ["Nb", 0.1003, 0.5385, 0.8799], ["O", 0.6554, 0.3059, 0.9635], ["O", 0.4787, 0.7488, 0.7761], ["O", 0.1148, 0.2421, 0.8533], ["O", 0.2861, 0.5936, 0.7358], ["Ti", 0.8579, 0.0024, 0.6362], ["O", 0.8019, 0.5962, 0.6139], ["Nb", 0.0838, 0.0269, 0.6977], ["Ti", 0.4973, 0.1578, 0.8759], ["O", 0.1055, 0.4215, 0.9082], ["O", 0.0201, 0.5111, 0.962], ["O", 0.9695, 0.1268, 0.911], ["O", 0.4202, 0.61, 0.6576], ["O", 0.677, 0.3134, 0.6174], ["O", 0.9933, 0.3389, 0.8123], ["O", 0.9037, 0.456, 0.8733], ["Ti", 0.6616, 0.4751, 0.6345], ["O", 0.5135, 0.72, 0.6078], ["O", 0.5205, 0.0586, 0.7751], ["O", 0.4579, 0.8702, 0.8301], ["O", 0.6578, 0.8364, 0.9621], ["O", 0.4305, 0.4879, 0.7049], ["O", 0.2071, 0.5595, 0.681], ["Ti", 0.1587, 0.3747, 0.8258], ["O", 0.9536, 0.449, 0.6109], ["O", 0.286, 0.8195, 0.7767], ["O", 0.2615, 0.2884, 0.8087], ["O", 0.552, 0.0976, 0.6724], ["Nb", 0.2176, 0.8549, 0.8934], ["O", 0.8214, 0.6882, 0.9612], ["Ti", 0.7787, 0.7722, 0.8804], ["O", 0.8522, 0.1495, 0.9629], ["Nb", 0.1668, 0.5223, 0.943], ["O", 0.4954, 0.2924, 0.6589], ["O", 0.9385, 0.9254, 0.8693], ["O", 0.3295, 0.6887, 0.9611], ["Nb", 0.9049, 0.3948, 0.7833], ["O", 0.3779, 0.9702, 0.7226], ["Nb", 0.2248, 0.4577, 0.646], ["Ti", 0.1778, 0.1608, 0.6366], ["O", 0.6733, 0.9916, 0.9202], ["O", 0.1665, 0.8305, 0.614], ["O", 0.528, 0.4908, 0.6161], ["Nb", 0.6418, 0.6617, 0.9374], ["O", 0.497, 0.4216, 0.7668], ["O", 0.2012, 0.5143, 0.8529], ["O", 0.2293, 0.0559, 0.6605], ["O", 0.0079, 0.0804, 0.6621], ["Nb", 0.7738, 0.4706, 0.8499], ["Ti", 0.3687, 0.6122, 0.7032], ["Ti", 0.9837, 0.8382, 0.945], ["O", 0.9962, 0.3576, 0.7106], ["Nb", 0.528, 0.91, 0.7957], ["O", 0.7639, 0.6418, 0.7336], ["Ti", 0.3507, 0.9853, 0.7594], ["Ti", 0.1997, 0.7384, 0.639], ["O", 0.4714, 0.026, 0.6159], ["O", 0.1165, 0.8313, 0.964], ["O", 0.7038, 0.9837, 0.8116], ["O", 0.5009, 0.6996, 0.9212], ["O", 0.7595, 0.4054, 0.7615], ["O", 0.1444, 0.726, 0.865], ["O", 0.6725, 0.597, 0.9051]]}, "definitions": "The barrier for holes is the channel's valence edge less the insulator's, and that for electrons is the insulator's conduction edge less the channel's. By our own rule, the glass's valence edge passes over one filled level for every 20 anions, which in oxides usually puts it 0.2 to 0.7 eV under the highest, and with nitrogen can put it further. Its conduction edge passes over up to as many empty levels that are spread over fewer than ten atoms.", "run_times": ["r²SCAN and HSE06 on the channel's crystal (4 atoms): 11 s on 16 vCPUs (Intel Xeon).", "melt, quench and vibrations of the glass with PET-MAD, 6 runs (96 atoms): 1,550 to 1,651 s each on 4 vCPUs (AMD EPYC).", "r²SCAN relaxation of the glass in the DFT code, 6 runs (96 atoms): 234 to 542 s each on 16 vCPUs (AMD EPYC).", "levels of the glass in the DFT code, once with HSE06 and twice with dielectric-dependent PBE0, 6 runs (96 atoms): 279 to 1,022 s each on 16 vCPUs (AMD EPYC, Intel Xeon).", "melt and quench of the insulator on the channel with PET-MAD, 10 runs (289 atoms): 921 to 1,795 s each on 16 vCPUs (AMD EPYC).", "r²SCAN relaxation of the stack in the DFT code, 10 runs (379 atoms): 476 to 1,915 s each on 16 vCPUs (AMD EPYC, Intel Xeon)."]}